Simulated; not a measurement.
{"formula": "Sr3Cu2Cd2As4", "space_group": "P-3m1", "property": "vacancy", "of": {"defect": "Sr vacancy", "site": ["Sr", "2c", 0, 0, 0.2631], "charge": 0}, "method": {"name": "r²SCAN supercell, relaxed in a fixed cell", "program": "dft", "known_error": "In 25 pure metals the vacancy's energy was 0.3 eV from the measured one on average and up to 1.1 eV off, and five vacancies other than O's in compounds with a gap were 0.2 to 1.1 eV too low; no alloy or metallic compound was checked, and of magnetic compounds only two oxides, whose O vacancies were 0.3 and 0.9 eV too high."}, "notes": ["It is in a supercell of 77 atoms that repeats every 11.5 Å.", "In the compound the chemical potential of Sr is at most its element's, and wherever it is lower, the vacancy costs less by as much.", "This functional tends to spread holes that may really be localised, with a distortion and a deep level, and no starting structure was made to localise a single one.", "Only the neutral defect was calculated, though in a crystal with a gap a charged one may cost less.", "An element's sites are numbered in the order in which the structure lists them."], "caution": "Some of these results are doubtful; see the notes after them.", "values": {"formation_energy_with_its_atom_put_in_its_element_eV": 3.14, "the_same_with_no_atom_moved_eV": 3.39, "element_as": "fcc Sr (space group Fm-3m, ferromagnetic in r²SCAN, unlike the real metal; the moments lower that metal by about 8 meV per Sr atom)", "change_of_net_moment_muB": 0.0}, "structure": {"cell": {"a": 4.347, "c": 16.021}, "sites": [["Sr", "1a", 0, 0, 0], ["Sr", "2c", 0, 0, 0.2631], ["Cu", "2d", "1/3", "2/3", 0.1326], ["Cd", "2d", "1/3", "2/3", 0.5609], ["As", "2d", "1/3", "2/3", 0.3819], ["As", "2d", "1/3", "2/3", 0.8684]], "relaxed_in": "r²SCAN", "starting_structure": "a calculated one, made by putting other elements into a structure from the Materials Project or the Crystallography Open Database and relaxing it with the learned potential PET-OMat"}, "ground_state": {"method": "r²SCAN", "program": "dft", "energy_above_hull_meV_per_atom": 13, "magnetic_order": "none"}, "notes_on_the_results": {"notes": ["Of the sites that DFT relaxed, the cheapest is Sr2.", "Relaxing moves the nearest atoms: 6 As by 0.02 Å outwards on average; 3 Cu by 0.09 Å inwards; 3 Cd by 0.07 Å inwards.", "The crystal's gap in r²SCAN is 0.50 eV, and the vacancy leaves 2.0 holes in the valence band or near it. Electrons or holes crowd the band of so small a cell, and an estimate of that, 0.74 eV, has been taken off the energy. Even so, the vacancy's energy can lie 0.5 eV from a lone one's.", "A learned potential (PET-OMat) gave DFT its first guesses, and found no other low minimum by pushing the atoms around this vacancy. Five further starting structures for DFT had a new bond between two of the vacancy's anions. Those gave no clearly lower form. Also relaxed: Sr1, 0.23 eV higher (its largest move is Cu's 0.07 Å).", "The remaining notes are on the crystal's structure and ground state.", "At its size, the gap in r²SCAN is typically 20 to 40% too narrow, by our tests, and can be under half the real one."]}, "run_times": {"this_property": ["The learned potential PET-OMat, relaxations of a supercell with a vacancy (76 atoms, 2 defect positions): 37 s on 16 vCPUs (Intel Xeon).", "r²SCAN relaxation in a fixed cell, 8 runs (9 k-points): from 58 s (76 atoms, 5 steps) to 4.7 min (76 atoms, 10 steps) on 16 vCPUs (Intel Xeon), summing to 23 min.", "r²SCAN single point, 18 runs (76 atoms): from 29 s (9 k-points) to 6.7 min (9 k-points, spin-polarised) on 16 vCPUs (Intel Xeon), summing to 50 min.", "r²SCAN single point, 2 runs (11 atoms): 10 s (63 k-points) and 21 s (168 k-points) on 4 vCPUs (Intel Xeon).", "Together these used 20 vCPU-hours.", "Its runs, timed or not, include those on the perfect crystal, but not any shared ones behind its element's energy."]}}